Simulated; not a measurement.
{"formula": "Mg(SH)I", "space_group": "P6_3mc", "property": "orbital make-up of the electronic states", "method": {"name": "r²SCAN+rVV10, with Löwdin's projections of the states", "program": "our DFT code", "known_error": "In our tests on 61 crystals, our DFT code and VASP agreed within 0.05 eV on a centre and 1 point on a share nine times in ten, but another choice of orbitals often changes a share by 10 to 60% of itself, and typically moves a centre by 0.1 eV, or by 0.3 for an early metal's d and 0.7 for a metal's p."}, "notes": ["Our DFT code projects the states on free atoms' orbitals, made orthogonal by Löwdin's method, and our own script averages over energy, so counts and shares are approximate.", "A shell's centre is the mean energy of the middle 80% of its filled states, over all its element's atoms, and its marks are the means around their 10% and 90% points. Its count includes its share of the bonds, so a formally empty shell has one too.", "Energies are from the valence-band top, and states are counted down to −12 eV, or −17 for S 3p and I 5p. A shell may have gaps between its marks, so its centre is a mean and needn't be a level. Weight in a distant band can pull a mark far out, and the centre too.", "The shares of the highest filled and the lowest empty state are means over any states that are degenerate with them. Those within 0.3 eV can differ, since a flatter band nearby can outweigh that state.", "These states are calculated without spin–orbit coupling, which would split I 5p.", "The remaining notes are on the crystal's structure and ground state.", "The gap in r²SCAN+rVV10 is typically 20 to 30% too narrow, by our tests.", "With spin–orbit coupling a gap in r²SCAN+rVV10 is usually too narrow, so it needn't be nearer the real one than the gap without."], "caution": "Some of these results are doubtful; see the notes after them.", "values": {"filled_shells": {"H 1s": {"electrons_per_atom": 0.5, "centre_eV": -5.32, "lower_mark_eV": -5.6, "upper_mark_eV": -3.3}, "S 3p": {"electrons_per_atom": 5.0, "centre_eV": -2.84, "lower_mark_eV": null, "upper_mark_eV": -1.1}, "I 5p": {"electrons_per_atom": 5.7, "centre_eV": -1.53, "lower_mark_eV": -3.1, "upper_mark_eV": -0.4}}, "shares_within_0.3_eV_of_the_valence_band_top_percent": {"I 5p": 92, "S 3p": 7, "the rest": 2}, "shares_within_0.3_eV_of_the_conduction_band_bottom_percent": {"H 1s": 16, "S 3p": 11, "I 5p": 5, "the rest": 69}, "shares_of_the_highest_filled_state_percent": {"I 5p": 94, "S 3p": 5, "the rest": 1}, "shares_of_the_lowest_empty_state_percent": {"H 1s": 16, "S 3p": 10, "I 5p": 5, "the rest": 69}}, "structure": {"cell": {"a": 4.053, "c": 12.774}, "sites": [["Mg", "2b", "1/3", "2/3", 0], ["H", "2a", 0, 0, 0.1879], ["S", "2a", 0, 0, 0.0825], ["I", "2b", "1/3", "2/3", 0.3551]], "relaxed_in": "r²SCAN+rVV10", "starting_structure": "a calculated one, made by putting other elements into a structure from the Materials Project or the Crystallography Open Database and relaxing it with the learned potential PET-OMat"}, "ground_state": {"method": "r²SCAN+rVV10", "program": "our DFT code", "energy_above_hull_meV_per_atom": 20, "magnetic_order": "none"}, "notes_on_the_results": {"notes": ["Part of S 3p lies far down, among the s bands, which pull its lower mark down to −5.4 eV, so that isn't given as a value.", "The rest of the states lies in shells that aren't named, such as most elements' outer s, or in no orbital, as between the atoms. At the conduction-band bottom it is so large that the named shells are a poor description. Most metals' empty p shells aren't projected on, so their neighbours' counts and shares take in part of that weight."]}, "run_times": {"this_property": ["Our DFT code, r²SCAN+rVV10 single point with density of states (8 atoms, 147 k-points, 1,280-point k-mesh for the density of states): 8 s on 16 vCPUs (Intel Xeon)."]}}